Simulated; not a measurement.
{"formula": "BaPr2Sc2O7", "space_group": "P4_2/mnm", "property": "point defect", "of": {"defect": "Ba vacancy"}, "method": {"name": "r²SCAN supercell at one k-point, searched from several starting structures in PBEsol, corrected for its size, and set against HSE06's band edges", "program": "VASP 6.6.1, with our DFT code for the band edges and the permittivity, and pydefect 0.10.1 for the correction", "known_error": "This sort of defect wasn't checked systematically, but donors' levels deeper than 0.1 eV were 0.4 eV from measured ones on average, and anion vacancies' 0.6 eV, and localised holes were up to 0.8 eV too deep; formation energies were 0.5 eV off for Schottky and Frenkel pairs, nearly all in halides, and a like calculation of neutral oxygen vacancies was 0.8 eV off."}, "notes": ["Aligned by the mean electrostatic potential, HSE06's valence-band top lies 0.71 eV below r²SCAN's, and its conduction-band bottom 0.33 eV above r²SCAN's, whose gap is 4.13 eV with the supercell's settings. The 4f electrons of Pr are held in the core, so any band edge, level or trapping that they would bring is left out. Unless it is said below, a deep level stays put while those edges move, so its depth changes by that edge's shift.", "The competing phases have Pr only as trivalent, so a real phase with another valence could raise the defect's least cost.", "At a charge of 0 or above, the vacancy's holes can bond the anions around it in many ways. So further starting structures brought those anions together, or moved one towards the empty site. The most promising new structures, if any, were also relaxed in r²SCAN, and count where it finds them clearly lower. A still lower one isn't ruled out. A real Pr ion may take a hole itself, and turn tetravalent, so a state or level that has holes on other atoms may not be real.", "The remaining notes are on the crystal's structure and ground state.", "Pr is calculated as trivalent, with its 4f electrons held in the core, so their moment and levels are left out. Its PAW file is pslibrary's, regenerated with an added f projector that was set by agreement with VASP.", "Pr's filled 4f level can really lie above the anions' bands, and narrow the gap greatly.", "The gap in r²SCAN is usually too narrow, unless a real 4f level lies inside it."], "caution": "Some of these results are doubtful; see the notes after them.", "structure": {"cell": {"a": 5.812, "c": 20.51}, "sites": [["Ba", "4f", 0.2408, 0.2408, 0], ["Pr", "8j", 0.2278, 0.2278, 0.1836], ["Sc", "8j", 0.2436, 0.2436, 0.3996], ["O", "4e", 0, 0, 0.0939], ["O", "4e", 0, 0, 0.3736], ["O", "4g", 0.283, 0.717, 0], ["O", "8h", 0, 0.5, 0.1116], ["O", "8j", 0.3087, 0.3087, 0.2918]], "relaxed_in": "r²SCAN", "starting_structure": "a calculated one from the Materials Project"}, "values": {"host_band_gap_eV": 5.18, "stable_charges": [0, -1, -2], "further_charges_may_be_stable": true, "transition_levels": [{"charges": "0/-1", "above_valence_band_eV": null, "below_conduction_band_eV": null}, {"charges": "-1/-2", "above_valence_band_eV": 1.06, "below_conduction_band_eV": 4.11, "kind": "hole localised at the defect"}], "formation_energy_with_fermi_level_at_valence_band_top_eV": {"+2": 4.56, "0": null, "-1": 4.71, "-2": 5.77}, "formation_energy_with_fermi_level_in_mid_gap_eV": 0.6, "growth_for_these_energies": {"favours_the_defect": "most", "chemical_potentials_from_elements_at_0_K_eV": {"Ba": -4.88}, "in_equilibrium_with": ["O₂ gas at 1000 K and 1 bar", "solid PrScO₃ from the Materials Project"]}, "opposite_growth": {"chemical_potentials_from_elements_at_0_K_eV": {"Ba": 0.0}, "in_equilibrium_with": ["elemental Ba"], "adds_to_formation_energy_eV": 4.88}, "unpaired_electrons": {"-1": 1, "-2": 0}, "capture_of_a_carrier": {"charge_before": -1, "captures": "electron", "zero_phonon_line_eV": 4.11, "relaxation_energy_eV": 1.12, "mean_phonon_energy_meV": 51, "huang_rhys_factor": 22.0, "classical_barrier_to_nonradiative_capture_eV": 1.99, "emission_peak_if_radiative_eV": 2.99, "emission_width_at_300_K_eV": 0.65}}, "ground_state": {"method": "r²SCAN", "program": "our DFT code", "energy_above_hull_meV_per_atom": 0, "magnetic_order_without_4f_moments": "none"}, "notes_on_the_results": {"notes": ["Charges from +2 to −2 were calculated, in a supercell of 192 atoms whose images lie 11.6 Å apart. There, at one mean-value k-point, away from Γ, VASP relaxed 35 defect structures with PBEsol, and then, with r²SCAN, the best at each charge that the defect held. A relaxation stops, often at its first step in the second functional, once it is predicted to gain under 4 meV more in the first or 8 meV in the second, and that gain is counted. One that runs out of steps may have up to 50 meV left. The size correction (after Kumagai and Oba) uses a static permittivity of 21.", "The level (0/−1) isn't given: a further hole may well be held like the one before it, but this method can't show how deeply. At the level (−1/−2) the hole is localised on a single O (one with 3 Ba and 2 Sc neighbours). Its energy is taken from the orbital that it empties, in the distorted cell with that orbital filled, since r²SCAN would spread it out, and moves with the valence-band top from r²SCAN to HSE06. It isn't clear whether one of its orbitals shifts with a band edge from r²SCAN to HSE06, which leaves its deepest level unsettled.", "At a charge of −2, its 12 nearest O (at first 2.76 to 3.36 Å away) move about 0.1 Å outwards. At a charge of +2, one O atom nearby moves 1.7 Å, and then has 1 O at 1.51 Å, while one other O atom moves 1.6 Å, and 4 atoms have between them formed 2 O–O bonds of 1.51 Å. At a charge of −1 the defect has the localised hole. 80% of its orbital is on one O. The O's 2 bonds to Sc, of 2.04 Å, lengthen by 0.19 Å, and its 3 bonds to Ba, of 2.74 to 3.02 Å, change by between −0.04 and +0.14 Å.", "At a charge of 0 it or the atoms near it can rearrange, but the best such structure that was found misses being stable by 0.17 eV where it comes nearest: one O atom nearby moves 1.4 Å towards the site, and then has 1 O at 1.51 Å.", "At a charge of −1 the defect can capture an electron from the conduction-band bottom, which frees 4.11 eV. The atoms then move, by 2.8 amu^½ Å in mass-weighted distance, and give 1.12 eV to phonons, so the emission peaks at 2.99 eV. Of that relaxation, 0.20 eV is the correction for the cell's size, mostly for the ions' polarisation beyond it. The motion and its forces are only those within the cell. By the forces that set off that motion, the phonons' mean energy is 51 meV, and so the Huang–Rhys factor is 22. That makes the band 0.56 eV wide at half its height in the cold, and 0.65 eV at 300 K. The two states' parabolas cross 2.0 eV up, which is the classical barrier to capture without light. Any error in HSE06's gap passes into these energies. Stiff modes rule the phonons' mean energy, so the Huang–Rhys factor is a lower bound. In our tests in GaN, this method's emission peaks were 0.15 to 0.9 eV too low.", "These further numbers aren't settled. A state at a charge of +1 isn't counted, since this method can't put a further, loosely held hole on the same footing as the trapped first one. If it is counted, then by r²SCAN's own states, at +2, +1, 0, −1 and −2, without the trapped one, (+2/+1) lies 0.56 eV inside the valence band, (+1/−2) lies 0.59 eV above the valence-band top and the metastable (0/−1) lies 0.76 eV above the valence-band top. A carrier in a wide orbital is counted from its band edge there, and moves with it from r²SCAN to HSE06. The energy of so spread a hole depends on the cell. At its one k-point, the perfect crystal's highest filled level lies 0.04 eV below the valence-band top.", "With the Fermi level at the valence-band top, Pr on Ba's site and a distant vacancy of Pr together cost 2.8 eV less, so there this vacancy may turn into such a pair. By this method a hole also traps itself in the perfect crystal, by 0.47 eV, so no more than the rest of its depth binds it to the defect. Whether a charge more positive than 0 is stable isn't known, since that turns on an energy that this method can't give.", "These numbers aren't settled, and are only for information. With the Fermi level at the valence-band top, the formation energy came out at 4.60 eV or less at a charge of 0. A bound isn't a run's energy, but that of the next charge with a weakly bound carrier added.", "O₂ is taken as no richer than at 1000 K and 1 bar, and all else is at 0 K. With the Fermi level less than 2.29 eV below the conduction-band bottom its energy is below zero, so it would form until it had pushed the Fermi level back.", "Only the nearest neighbours are listed, so longer bonds may be left out. HSE06 often makes so wide a gap too narrow, by a few tenths of an eV or, in the widest, by over 2 eV, so levels may lie further from one edge or both than is given, and one just inside the true gap may be missed. The edges' error also passes into the formation energies of charged states, and of those with a shallow or localised carrier."]}, "run_times": {"this_property": ["Our DFT code, r²SCAN single point (48 atoms, 16 k-points): 26 s on 4 vCPUs (AMD EPYC).", "Our DFT code, HSE06 single point with band energies (48 atoms, 16 k-points, bands at 1 k-point): 3.0 min on 32 vCPUs (Intel Xeon).", "Our DFT code, r²SCAN single point with band energies (48 atoms, 36 k-points, bands at 4 k-points): 16 s on 16 vCPUs (AMD EPYC).", "Our DFT code, r²SCAN DFPT Γ-point phonons, permittivity and Born charges with their ground state (48 atoms, 16 k-points, 16-point k-mesh for the field's response in a reduced basis): 40 min on 16 vCPUs (AMD EPYC).", "pydefect, finite-size charge corrections, 38 runs: 2 to 12 s each on 4 vCPUs, summing to 2.4 min.", "Its runs, timed or not, include those on the perfect crystal, and any on an element, but not those behind its hull of competing phases."]}}